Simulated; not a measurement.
{"formula": "Pt9AgIn2", "space_group": "P4/mmm", "property": "Bader charges", "method": {"name": "r²SCAN, with Bader's analysis of the density", "program": "our DFT code", "known_error": "In our tests on over 100 crystals, our DFT code's and VASP's mean charges of an element differed by 0.01 e in the median, and by about 0.3 e at most, in perchlorates, where our DFT code's match a calculation with all the electrons."}, "notes": ["Sites are numbered by element in the order of the structure's list, and are given only where an element's atoms differ by 0.05 e or more.", "A Bader charge is not an oxidation state: in a salt it's usually smaller, and in an alloy it also counts how the atoms share the space.", "Our own script averages the atoms' charges, and gives any maximum of the density on a bond between two like atoms of a non-metal or metalloid to those atoms.", "Electrons between the atoms, as in an electride, count as an atom's unless the density has a maximum there.", "The values leave out spin–orbit coupling."], "values": {"mean_charges_e": {"Pt": -0.3, "Ag": 0.34, "In": 1.17}, "charges_of_unlike_sites_e": {"Pt1": -0.15, "Pt2": -0.38, "Pt3": -0.37, "Pt4": -0.26}, "mean_basin_volumes_Å3": {"Pt": 17.0, "Ag": 13.5, "In": 12.6}}, "structure": {"cell": {"a": 4.011, "c": 11.938}, "sites": [["Pt", "1a", 0, 0, 0], ["Pt", "2e", 0, 0.5, 0.5], ["Pt", "2g", 0, 0, 0.3328], ["Pt", "4i", 0, 0.5, 0.1653], ["Ag", "1c", 0.5, 0.5, 0], ["In", "2h", 0.5, 0.5, 0.331]], "relaxed_in": "r²SCAN", "starting_structure": "a calculated one from the Alexandria database"}, "ground_state": {"method": "r²SCAN", "program": "our DFT code", "energy_above_hull_meV_per_atom": 31, "magnetic_order": "none"}, "run_times": {"this_property": ["Our DFT code, r²SCAN single point with Bader charges (12 atoms, 432 k-points): 66 s on 4 vCPUs (Intel Xeon)."]}}